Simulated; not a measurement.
{"formula": "BiGeTe3", "space_group": "P-31m", "property": "point defect", "of": {"defect": "O on Te's site"}, "method": {"name": "r²SCAN+rVV10 supercell at one k-point, searched from several starting structures in PBEsol, corrected for its size, and set against HSE06's band edges", "program": "VASP 6.6.1, with our DFT code for the band edges and the permittivity, and pydefect 0.10.1 for the correction"}, "notes": ["O₂ is taken as no richer than at 1000 K and 1 bar, and all else is at 0 K.", "An electron that might trap itself beside it wasn't sought. Only the nearest neighbours are listed, so longer bonds may be left out.", "The remaining notes are on the crystal's structure and ground state.", "Without spin–orbit coupling, the gap in r²SCAN+rVV10 of a compound of Pb, Bi or Po can be far wider than the real one, as it is in PbTe and Bi₂Te₃.", "With spin–orbit coupling a gap in r²SCAN+rVV10 is usually too narrow, so it needn't be nearer the real one than the gap without."], "caution": "Some of these results are doubtful; see the notes after them.", "values": {"host_band_gap_eV": 0.75, "stable_charges": [0, -2], "further_charges_may_be_stable": true, "transition_levels": [{"charges": "0/-2", "above_valence_band_eV": 0.56, "below_conduction_band_eV": 0.19}], "formation_energy_with_fermi_level_at_valence_band_top_eV": {"0": 1.54, "-2": 2.65}, "formation_energy_with_fermi_level_in_mid_gap_eV": 1.54, "growth_for_these_energies": {"favours_the_defect": "most", "chemical_potentials_from_elements_at_0_K_eV": {"O": -2.85, "Te": -0.18}, "in_equilibrium_with": ["elemental Ge", "solid Bi₂Te₃ from the Materials Project", "solid GeO₂ from the Materials Project"]}}, "structure": {"cell": {"a": 7.359, "c": 7.258}, "sites": [["Bi", "2c", "1/3", "2/3", 0], ["Ge", "2e", 0, 0, 0.1661], ["Te", "6k", 0.3349, 0, 0.277]], "relaxed_in": "r²SCAN+rVV10", "starting_structure": "a calculated one, made by putting other elements into a structure from the Materials Project or the Crystallography Open Database and relaxing it with the learned potential PET-OMat"}, "ground_state": {"method": "r²SCAN+rVV10", "program": "our DFT code", "energy_above_hull_meV_per_atom": 0, "magnetic_order": "none"}, "notes_on_the_results": {"notes": ["Charges from +2 to −2 were calculated, in a supercell of 50 atoms whose images lie 10.3 Å apart. There, at one mean-value k-point, away from Γ, VASP relaxed 18 defect structures with PBEsol, and then, with r²SCAN+rVV10, the best at each charge that the defect held. A relaxation stops, often at its first step in the second functional, once it is predicted to gain under 4 meV more in the first or 8 meV in the second, and that gain is counted. One that runs out of steps may have up to 50 meV left. The size correction (after Kumagai and Oba) uses a static permittivity of 11 to 36 by axis, from our DFT code's perturbation theory with r²SCAN. That functional gives this crystal a direct gap of only 0.54 eV, so the permittivity is a rough one, from a coarse k-mesh that avoids the points of high symmetry.", "Aligned by the mean electrostatic potential, HSE06's valence-band top lies 0.13 eV below r²SCAN+rVV10's, and its conduction-band bottom 0.13 eV above r²SCAN+rVV10's, whose gap is 0.49 eV with the supercell's settings. Spin–orbit coupling is left out, and may narrow that gap by up to about 1 eV. Unless it is said below, a deep level stays put while those edges move, so its depth changes by that edge's shift.", "The level (0/−2) is where those two charges cross, but the charge −1 may be stable between them, since its hole might trap itself in so polar a crystal, and no distortion that would trap it was calculated. The charge of 0 may not be stable at all, since the state at a charge of −1 may lie lower.", "At a charge of 0, it has 1 Ge at 1.82 Å, where Te had 1 Ge at 2.59 Å, and lies 1.1 Å off the site. At a charge of −2, it has 1 Ge at 1.95 Å and 2 Bi at 2.33 Å, where Te had 1 Ge at 2.59 Å, and lies 1.2 Å off the site, and one Ge atom has moved 1.0 Å towards the defect's site.", "These further numbers aren't settled. With a calculated band mass of 0.45 free-electron masses, a hydrogen-like model would bind the hole at a charge of −1 by roughly 0.042 eV.", "With the Fermi level at the valence-band top, the formation energy is 3.65 eV at a charge of +2. By these runs that charge is never stable, and in a larger cell the defect may not keep it."], "on_the_method": {"known_error": "This sort of defect wasn't checked systematically, but donors' levels deeper than 0.1 eV were 0.4 eV from measured ones on average, and anion vacancies' 0.6 eV; formation energies were 0.5 eV off for Schottky and Frenkel pairs, nearly all in halides, and a like calculation of neutral oxygen vacancies was 0.8 eV off."}}, "run_times": {"this_property": ["Our DFT code, r²SCAN single point, 2 runs (10 atoms): 6 s (36 k-points) and 9 s (5×5×5 k-mesh) on 4 vCPUs (AMD EPYC).", "Our DFT code, r²SCAN single point with band energies (10 atoms, 81 k-points, bands at 66 k-points): 9 s on 16 vCPUs (AMD EPYC).", "Our DFT code, r²SCAN single point with band energies, 2 runs (10 atoms, 81 k-points): 10 s (bands at 22 k-points) and 10 s (bands at 21 k-points) on 4 vCPUs (AMD EPYC).", "Our DFT code, HSE06 single point with band energies (10 atoms, 4×4×4 k-mesh, bands at 1 k-point): 49 s on 16 vCPUs (AMD EPYC).", "Our DFT code, r²SCAN single point with band energies (10 atoms, 4×4×4 k-mesh, bands at 4 k-points): 7 s on 4 vCPUs (Intel Xeon Platinum 8488C).", "Our DFT code, r²SCAN DFPT permittivity and Born charges with their ground state (10 atoms, 3×3×3 k-mesh): 6.8 min on 4 vCPUs (Intel Xeon 6975P-C).", "Our DFT code, r²SCAN DFPT Γ-point phonons with their ground state (10 atoms, 3×3×3 k-mesh): 20 min on 4 vCPUs (AMD EPYC 9R45).", "pydefect, finite-size charge corrections, 16 runs: 2 to 3 s each on 4 vCPUs (AMD EPYC), summing to 39 s.", "Its runs, timed or not, include those on the perfect crystal, and any on an element, but not those behind its hull of competing phases."]}}